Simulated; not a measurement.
{"formula": "Mg2HgCdSe4", "space_group": "I-42m", "property": "point defect", "of": {"defect": "interstitial H"}, "method": {"name": "r²SCAN+rVV10 supercell at one k-point, searched from several starting structures in PBEsol, corrected for its size, and set against HSE06's band edges", "program": "VASP 6.6.1, with our DFT code for the band edges and the permittivity, and pydefect 0.10.1 for the correction", "known_error": "Hydrogen's levels were 0.07 eV from measured ones on average in eight semiconductors; formation energies were 0.5 eV off for Schottky and Frenkel pairs, nearly all in halides, and a like calculation of neutral oxygen vacancies was 0.8 eV off."}, "notes": ["Charges from +1 to −1 were calculated, in a supercell of 48 atoms whose images lie 11.3 Å apart. There, at one mean-value k-point, away from Γ, VASP relaxed ten defect structures with PBEsol, and then, with r²SCAN+rVV10, the best at each charge that the defect held. A relaxation stops, often at its first step in the second functional, once it is predicted to gain under 4 meV more in the first or 8 meV in the second, and that gain is counted. One that runs out of steps may have up to 50 meV left. The size correction (after Kumagai and Oba) uses a static permittivity of 9.5 to 10.3 by axis.", "H₂ is taken as no richer than at 1000 K and 1 bar, and all else is at 0 K.", "Only its likeliest places were calculated, so a lower one may have been missed. Only the nearest neighbours are listed, so longer bonds may be left out.", "The remaining notes are on the crystal's structure and ground state.", "The gap in r²SCAN+rVV10 is typically 20 to 30% too narrow, by our tests.", "With spin–orbit coupling a gap in r²SCAN+rVV10 is usually too narrow, so it needn't be nearer the real one than the gap without."], "caution": "Some of these results are doubtful; see the notes after them.", "values": {"host_band_gap_eV": 1.98, "stable_charges": [1, -1], "transition_levels": [{"charges": "+1/-1", "above_valence_band_eV": 1.72, "below_conduction_band_eV": 0.26}], "formation_energy_with_fermi_level_at_valence_band_top_eV": {"+1": 0.25, "-1": 3.69}, "formation_energy_with_fermi_level_in_mid_gap_eV": 1.24, "growth_for_these_energies": {"favours_the_defect": "most", "chemical_potentials_from_elements_at_0_K_eV": {"H": -0.71}, "in_equilibrium_with": ["H₂ gas at 1000 K and 1 bar"]}}, "structure": {"cell": {"a": 6.047, "c": 11.946}, "sites": [["Mg", "4d", 0, 0.5, 0.25], ["Hg", "2a", 0, 0, 0], ["Cd", "2b", 0, 0, 0.5], ["Se", "8i", 0.2481, 0.2481, 0.3686]], "relaxed_in": "r²SCAN+rVV10", "starting_structure": "a calculated one from the Alexandria database"}, "ground_state": {"method": "r²SCAN+rVV10", "program": "our DFT code", "energy_above_hull_meV_per_atom": 26, "magnetic_order": "none"}, "notes_on_the_results": {"notes": ["Aligned by the mean electrostatic potential, HSE06's valence-band top lies 0.29 eV below r²SCAN+rVV10's, and its conduction-band bottom 0.20 eV above r²SCAN+rVV10's, whose gap is 1.49 eV with the supercell's settings. These values leave out spin–orbit coupling, which narrows the ground state's gap by 0.11 eV. Unless it is said below, a deep level stays put while those edges move, so its depth changes by that edge's shift.", "The level (+1/−1) takes more than one electron at once (negative U), and there the charge 0 lies 0.20 eV higher with its electron self-trapped (and its self-interaction taken out).", "At a charge of +1, it has 1 Se at 1.50 Å, and one Hg atom has moved 0.8 Å away from it. At a charge of −1, it has 2 Mg at 2.01 Å and 1 Cd at 2.12 Å.", "These further numbers aren't settled. The distortion that traps the electron costs 0.70 eV, so that its light would peak at 1.22 eV.", "With the Fermi level at the valence-band top, the formation energy is 2.17 eV at a charge of 0. By these runs that charge is never stable."]}, "run_times": {"this_property": ["Our DFT code, r²SCAN single point, 2 runs (8 atoms): 9 s (75 k-points) and 14 s (200 k-points) on 4 vCPUs (AMD EPYC).", "Our DFT code, r²SCAN single point with band energies, 2 runs (8 atoms, 75 k-points): 8 s (bands at 3 k-points) and 26 s (bands at 49 k-points) on 4 vCPUs (AMD EPYC).", "Our DFT code, HSE06 single point with band energies (8 atoms, 75 k-points, bands at 1 k-point): 48 s on 16 vCPUs (AMD EPYC).", "Our DFT code, r²SCAN single point with band energies (8 atoms, 5×5×5 k-mesh, bands at 4 k-points): 7 s on 4 vCPUs (Intel Xeon 6975P-C).", "Our DFT code, r²SCAN DFPT Γ-point phonons, permittivity and Born charges with their ground state (8 atoms, 75 k-points, 7×7×7 k-mesh for the density and further k-points of its own for the field's response): 2.9 min on 4 vCPUs (Intel Xeon Platinum 8488C).", "pydefect, finite-size charge corrections, 14 runs: 2 to 3 s each on 4 vCPUs (AMD EPYC), summing to 30 s.", "Its runs, timed or not, include those on the perfect crystal, and any on an element, but not those behind its hull of competing phases."]}}